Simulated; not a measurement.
{"material": "amorphous SiO₂/largely crystalline HfO₂ with an oxide layer of 75% Y and 25% Sc", "family": "dipole layers between amorphous silica and largely crystalline hafnia", "design": {"dopant": "Y", "codopant": "Sc", "share": 25}, "added_cations_1e14_per_cm2": {"Sc": 1.81, "Y": 5.44}, "method": "Learned potentials made this structure. NEP89 quenched the two films, and PET-MAD relaxed them, and then, with every mass set to 25 u, melted the middle of the stack at 5000 K, held it at 3200 K for 4.5 ps, cooled it to 1400 K in 9 ps and then to 100 K, and relaxed it. r²SCAN at 500 eV (PAW, Γ point, dipole correction) then relaxed it for up to 12 steps, towards 0.12 eV/Å. Atoms tagged 0 stayed where the potentials put them, and those tagged 2 moved as one body. The undoped stacks' and crystalline oxides' values were calculated beforehand in the DFT code, with the same PAW files. A threshold shift is the vacuum step of a blank, which is the same stack with a layer of HfO₂, less this stack's.", "check_against_measurements": "This method missed its check: for six elements, differences between mean shifts were 0.32 V off, where 0.25 was allowed and predicting no change gives 0.44. That supports a large change's direction, and not its size. The other quantities are unchecked. Measured with Sc alone, in other stacks: −0.05 V for a whole film of its oxide, with fixed charge taken out (Adachi et al., ECS Transactions 11(4), 157, 2007). Measured with Y alone, in other stacks: −0.14 V for 0.1 nm of its oxide, and −0.22 V for 0.7 nm (Zheng et al., IEEE Transactions on Electron Devices, 2022).", "limits": "There is no silicon channel, gate metal or fixed charge, and the layer was put at the interface by hand. The potentials have no explicit long-range electrostatics. PET-MAD's energies favour large dipoles more than r²SCAN's do, so it probably exaggerates differences between layers. The slab's free faces can set its gap. The melt's height is fixed by an assumed volume for each oxide, which the added thickness mostly repeats.", "note": "This is one small glass. Its step scatters from glass to glass by 0.6 to 1.2 V, depending on the layer, so only the mean of many is a prediction. A state's shares are as the DFT code divides it among the atoms, and another division would give other shares.", "zero_of_the_shifts": "The blank only adds HfO₂ to HfO₂, which should shift nothing, yet its vacuum step lies 0.26 ± 0.05 V from that of the stack with no layer, for an unknown cause. So the zero of these shifts is unsure by about that much, and those from the blank were mostly more negative than the measured ones.", "threshold_shift_of_all_cells_V": {"mean": -0.371, "standard_error": 0.071, "cells": 128, "mean_from_the_stack_with_no_layer": -0.106}, "r2SCAN": {"vacuum_step_hafnia_less_silica_eV": -0.601, "slab_gap_eV": 4.335, "highest_filled_state_shares": {"Si": 0.0, "O": 0.94, "Hf": 0.05, "Sc": 0.0, "Y": 0.0}, "lowest_empty_state_shares": {"Si": 0.01, "O": 0.4, "Hf": 0.36, "Sc": 0.2, "Y": 0.03}, "threshold_shift_V": -1.231, "largest_force_left_eV_per_angstrom": 0.051, "dopants": {"Sc": {"effective_coordination_number": 5.24, "oxygen_bond_angstrom": 2.116, "share_of_its_oxygens_on_Si": 0.11, "share_of_its_oxygens_on_Hf": 0.89}, "Y": {"effective_coordination_number": 5.63, "oxygen_bond_angstrom": 2.27, "share_of_its_oxygens_on_Si": 0.67, "share_of_its_oxygens_on_Hf": 0.52}}, "Si_O_Si_bridges": 40, "oxygens_on_one_Si": 17, "O_O_bonds": 0}, "structure_from_the_learned_potentials": {"cell_angstrom": [10.5, 10.5, 29.0], "elements": "Si O O O O Si O Si O O O O O O O O Si O O O O Si Si O Si Si Si Si O O O O O O O O O Si O O O Si Si O O O Si O Si Si Si Si O O Si O O O O O O O Si Si O O Si Si O Si O O Hf O O O Hf O O Hf O Hf Hf Hf O O O Hf Hf Hf O O O O O O O O O O O Hf O Hf Hf O O O Hf Hf O Hf O Hf O O O O O Hf Hf O O O O O Hf O O O O Hf Hf O Hf O O O O O O O Hf Hf Sc O Y O Y O O O Y O O Y Y Y O O Sc O O O", "tags": "11111001100110100000000001110111011111111100100110011011011010110000000121211111112121121212121212212222112111111121222221222111221221112222122211111111111111111111", "positions_angstrom": [[4.445, 9.576, 13.249], [5.808, 3.221, 10.824], [8.59, 10.09, 12.788], [3.961, 6.473, 10.665], [4.083, 0.098, 10.287], [8.188, 0.898, 6.748], [1.486, 5.811, 5.099], [2.688, 0.306, 11.113], [2.783, 4.35, 11.641], [5.612, 6.841, 7.096], [10.018, 4.666, 8.358], [8.358, 3.551, 10.021], [7.019, 5.262, 11.843], [2.063, 1.444, 7.719], [8.713, 9.17, 10.3], [3.98, 1.221, 5.77], [5.26, 0.381, 6.341], [0.76, 6.857, 7.414], [5.217, 0.581, 7.942], [10.128, 4.132, 5.852], [8.543, 2.496, 7.075], [6.962, 6.324, 7.894], [1.515, 7.2, 6.008], [6.756, 0.891, 5.936], [4.861, 9.972, 9.05], [2.543, 5.879, 11.019], [9.661, 2.604, 10.301], [9.673, 0.873, 12.846], [9.312, 0.175, 5.774], [1.513, 4.094, 15.761], [0.498, 3.396, 10.775], [1.024, 3.154, 13.315], [3.102, 7.544, 6.222], [10.323, 8.174, 11.965], [6.451, 9.867, 16.327], [2.987, 9.914, 12.462], [6.229, 9.279, 9.677], [7.189, 3.337, 15.575], [1.55, 10.489, 10.007], [10.233, 1.648, 9.083], [6.63, 5.527, 9.324], [0.494, 7.144, 13.039], [1.259, 4.335, 5.813], [4.125, 8.691, 8.357], [1.573, 5.772, 9.691], [7.865, 5.227, 7.029], [2.407, 1.551, 6.089], [9.999, 5.974, 13.468], [1.673, 3.188, 11.848], [0.943, 5.465, 8.236], [9.067, 4.085, 7.107], [7.755, 9.172, 9.035], [7.649, 1.913, 16.218], [0.387, 9.993, 7.638], [8.84, 8.75, 11.869], [9.125, 1.594, 14.178], [1.448, 0.438, 5.393], [9.206, 1.677, 11.528], [2.664, 1.879, 11.548], [7.754, 7.709, 8.327], [0.664, 0.368, 12.863], [8.077, 10.421, 8.093], [6.956, 4.279, 10.532], [1.826, 2.886, 14.738], [0.643, 8.482, 5.456], [5.111, 9.277, 6.017], [0.287, 9.986, 6.015], [4.492, 8.036, 6.9], [2.027, 2.975, 5.355], [0.948, 0.635, 8.639], [1.867, 4.512, 7.316], [3.336, 2.58, 14.313], [8.427, 9.728, 22.362], [10.238, 2.999, 17.254], [4.546, 9.721, 23.849], [8.526, 2.753, 20.257], [9.706, 1.08, 19.818], [9.278, 9.9, 15.64], [3.622, 7.983, 17.895], [2.338, 6.238, 18.328], [9.05, 6.272, 20.259], [7.084, 6.002, 17.39], [0.592, 0.966, 23.459], [10.186, 8.172, 16.244], [7.312, 0.979, 22.079], [8.87, 6.639, 15.884], [1.294, 9.426, 16.739], [5.844, 0.974, 23.473], [10.145, 4.898, 16.354], [3.184, 6.212, 22.368], [5.674, 2.606, 19.292], [1.737, 9.714, 23.887], [6.204, 6.826, 15.619], [4.546, 6.216, 23.85], [5.344, 0.446, 13.167], [1.739, 6.211, 23.887], [6.384, 4.296, 16.57], [6.992, 6.228, 23.901], [1.742, 2.713, 23.886], [3.536, 6.283, 20.133], [4.596, 4.472, 21.885], [0.595, 7.965, 23.464], [4.593, 0.969, 21.887], [0.594, 4.464, 23.463], [2.186, 9.553, 18.567], [0.578, 10.07, 19.612], [4.55, 2.724, 23.842], [9.032, 8.288, 17.999], [4.754, 4.327, 19.689], [9.905, 8.1, 19.817], [0.513, 2.535, 19.752], [4.549, 1.07, 19.738], [0.88, 6.524, 16.803], [9.703, 4.344, 19.695], [9.839, 0.978, 21.875], [3.302, 2.75, 20.256], [9.844, 7.973, 21.88], [4.597, 7.964, 21.89], [9.797, 9.728, 23.833], [5.843, 4.474, 23.475], [8.43, 6.228, 22.368], [3.484, 9.58, 20.21], [7.315, 7.976, 22.082], [6.992, 2.725, 23.895], [6.989, 9.725, 23.892], [1.267, 7.708, 19.242], [9.646, 1.372, 16.222], [5.905, 10.094, 19.334], [2.066, 0.964, 22.071], [9.798, 6.222, 23.841], [3.499, 4.553, 18.105], [8.428, 2.728, 22.364], [3.182, 9.715, 22.37], [8.551, 9.677, 20.226], [7.419, 9.681, 18.128], [8.55, 4.176, 15.134], [9.841, 4.476, 21.879], [2.07, 7.963, 22.078], [7.314, 4.481, 22.084], [2.066, 4.464, 22.073], [6.321, 7.901, 18.061], [9.8, 2.724, 23.835], [5.845, 7.971, 23.477], [3.182, 2.716, 22.365], [5.16, 8.309, 16.3], [5.158, 8.31, 12.672], [1.968, 2.911, 18.218], [8.828, 5.05, 17.952], [7.154, 0.461, 14.541], [7.746, 7.712, 12.373], [1.828, 6.659, 12.256], [6.098, 5.666, 19.126], [7.896, 6.044, 13.901], [0.971, 4.894, 18.9], [3.94, 9.33, 14.79], [1.784, 10.052, 14.584], [5.896, 7.141, 11.103], [4.845, 2.62, 12.733], [6.411, 2.827, 14.227], [1.166, 1.534, 15.48], [4.847, 7.95, 19.681], [0.77, 8.08, 14.368], [8.927, 0.622, 18.015], [3.098, 0.88, 18.264]]}, "structure_after_r2SCAN": {"cell_angstrom": [10.5, 10.5, 29.0], "elements": "Si O O O O Si O Si O O O O O O O O Si O O O O Si Si O Si Si Si Si O O O O O O O O O Si O O O Si Si O O O Si O Si Si Si Si O O Si O O O O O O O Si Si O O Si Si O Si O O Hf O O O Hf O O Hf O Hf Hf Hf O O O Hf Hf Hf O O O O O O O O O O O Hf O Hf Hf O O O Hf Hf O Hf O Hf O O O O O Hf Hf O O O O O Hf O O O O Hf Hf O Hf O O O O O O O Hf Hf Sc O Y O Y O O O Y O O Y Y Y O O Sc O O O", "tags": "11111001100110100000000001110111011111111100100110011011011010110000000121211111112121121212121212212222112111111121222221222111221221112222122211111111111111111111", "positions_angstrom": [[4.69, 9.491, 13.165], [5.942, 3.116, 10.644], [8.985, 9.968, 12.662], [4.1, 6.525, 10.4], [4.027, 0.051, 10.267], [8.188, 0.898, 6.748], [1.486, 5.811, 5.099], [2.609, 0.3, 11.188], [2.974, 4.401, 11.432], [5.612, 6.841, 7.096], [10.018, 4.666, 8.358], [8.488, 3.587, 10.052], [7.027, 5.185, 11.809], [2.063, 1.444, 7.719], [8.812, 9.18, 10.192], [3.98, 1.221, 5.77], [5.26, 0.381, 6.341], [0.76, 6.857, 7.414], [5.217, 0.581, 7.942], [10.128, 4.132, 5.852], [8.543, 2.496, 7.075], [6.962, 6.324, 7.894], [1.515, 7.2, 6.008], [6.756, 0.891, 5.936], [4.861, 9.972, 9.05], [2.716, 5.926, 10.863], [9.789, 2.636, 10.256], [10.019, 0.771, 12.624], [9.312, 0.175, 5.774], [1.913, 4.018, 15.674], [0.654, 3.379, 10.715], [1.347, 3.21, 13.219], [3.102, 7.544, 6.222], [10.556, 8.09, 11.663], [6.656, 9.917, 16.238], [3.235, 9.898, 12.455], [6.252, 9.295, 9.677], [7.692, 3.269, 15.184], [1.544, 10.492, 9.982], [10.259, 1.696, 9.001], [6.693, 5.494, 9.302], [0.716, 7.15, 12.826], [1.259, 4.335, 5.813], [4.125, 8.691, 8.357], [1.603, 5.812, 9.66], [7.865, 5.227, 7.029], [2.407, 1.551, 6.089], [10.218, 5.989, 13.239], [1.908, 3.232, 11.715], [0.943, 5.465, 8.236], [9.067, 4.085, 7.107], [7.759, 9.177, 9.015], [8.056, 1.901, 15.979], [0.387, 9.993, 7.638], [9.064, 8.651, 11.694], [9.622, 1.415, 14.028], [1.448, 0.438, 5.393], [9.375, 1.633, 11.437], [2.863, 1.912, 11.437], [7.754, 7.709, 8.327], [1.07, 0.357, 12.465], [8.077, 10.421, 8.093], [7.039, 4.243, 10.471], [2.195, 2.86, 14.585], [0.643, 8.482, 5.456], [5.111, 9.277, 6.017], [0.287, 9.986, 6.015], [4.492, 8.036, 6.9], [2.027, 2.975, 5.355], [0.948, 0.635, 8.639], [1.867, 4.512, 7.316], [3.696, 2.539, 14.141], [8.672, 9.726, 22.106], [10.554, 2.882, 17.033], [4.792, 9.719, 23.593], [8.782, 2.744, 19.991], [9.986, 1.092, 19.578], [9.338, 9.771, 15.462], [3.823, 8.023, 17.649], [2.609, 6.229, 18.043], [9.304, 6.251, 20.0], [7.419, 6.023, 17.111], [0.838, 0.964, 23.203], [10.37, 8.12, 16.005], [7.557, 0.977, 21.823], [9.153, 6.519, 15.681], [1.358, 9.527, 16.541], [6.089, 0.972, 23.217], [10.499, 4.827, 16.18], [3.43, 6.21, 22.112], [5.9, 2.558, 18.983], [1.983, 9.712, 23.631], [6.552, 6.979, 15.413], [4.792, 6.213, 23.594], [5.7, 0.26, 13.031], [1.984, 6.209, 23.631], [6.874, 4.444, 15.916], [7.237, 6.225, 23.645], [1.987, 2.71, 23.63], [3.819, 6.281, 19.853], [4.842, 4.469, 21.629], [0.84, 7.962, 23.208], [4.838, 0.967, 21.631], [0.839, 4.462, 23.207], [2.393, 9.543, 18.325], [0.811, 10.029, 19.407], [4.795, 2.721, 23.586], [9.225, 8.162, 17.78], [5.025, 4.308, 19.428], [10.157, 8.078, 19.578], [0.786, 2.55, 19.52], [4.776, 1.066, 19.482], [1.199, 6.548, 16.478], [9.963, 4.322, 19.444], [10.085, 0.976, 21.62], [3.558, 2.739, 19.996], [10.089, 7.971, 21.624], [4.842, 7.962, 21.634], [10.042, 9.726, 23.578], [6.088, 4.472, 23.219], [8.675, 6.225, 22.112], [3.674, 9.582, 19.971], [7.56, 7.974, 21.826], [7.238, 2.723, 23.639], [7.234, 9.723, 23.636], [1.503, 7.667, 18.975], [10.015, 1.241, 16.06], [6.112, 10.034, 19.177], [2.311, 0.962, 21.815], [10.043, 6.22, 23.585], [3.773, 4.551, 17.854], [8.673, 2.726, 22.108], [3.428, 9.713, 22.114], [8.78, 9.65, 19.975], [7.668, 9.624, 17.993], [9.103, 4.034, 14.8], [10.086, 4.474, 21.623], [2.315, 7.96, 21.822], [7.56, 4.479, 21.828], [2.311, 4.461, 21.817], [6.541, 7.847, 17.927], [10.045, 2.722, 23.58], [6.091, 7.969, 23.221], [3.428, 2.714, 22.109], [5.412, 8.344, 16.161], [5.266, 8.125, 12.665], [2.261, 2.894, 17.951], [9.098, 4.95, 17.69], [7.519, 0.331, 14.424], [7.957, 7.641, 12.221], [2.12, 6.712, 12.16], [6.46, 5.431, 18.752], [8.113, 5.954, 13.764], [1.175, 4.879, 18.472], [4.178, 9.336, 14.721], [2.08, 10.016, 14.448], [6.017, 7.093, 11.043], [5.172, 2.411, 12.557], [6.899, 2.654, 13.885], [1.54, 1.49, 15.278], [5.044, 8.049, 19.484], [0.926, 8.15, 14.127], [9.193, 0.541, 17.811], [3.326, 0.842, 18.007]]}, "run_times": ["melt and quench of 2 cells with the learned potential PET-MAD, 64 runs (164 atoms): 2,374 to 6,176 s each on 4 vCPUs (AMD EPYC, Intel Xeon).", "r²SCAN relaxation, 128 runs (164 atoms): 116 to 1,543 s each on 16 vCPUs (AMD EPYC, Intel Xeon).", "HSE06 single point, 4 runs (164 atoms): 417 to 856 s each on 16 vCPUs (AMD EPYC, Intel Xeon)."]}